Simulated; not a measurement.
{"formula": "Na4PuO4(OH)3·2H2O", "space_group": "P-1", "property": "pair of antisites", "of": {"defect": "Na and Pu on each other's sites", "charge": 0}, "method": {"name": "r²SCAN supercell, relaxed in a fixed cell", "program": "dft", "known_error": "It wasn't checked against measurement; in our tests larger cells changed it by up to 0.52 eV, and may change it by more where the two atoms aren't neighbours or leave their sites."}, "notes": ["Only the neutral defect was calculated, though in a crystal with a gap a charged one may cost less.", "An element's sites are numbered in the order in which the structure lists them.", "The values leave out spin–orbit coupling.", "The remaining notes are on the crystal's structure and ground state.", "A partly filled 5f shell has several states in r²SCAN, and a calculation can end in one that is up to 0.1 eV per atom above the lowest, with another gap and another ranking of the magnetic orders.", "r²SCAN puts the filled 5f levels of plutonium too high and the empty ones too low, so the real gap may be much wider than r²SCAN's, as it was by 1.5 to 2 eV in our tests of three dioxides.", "With spin–orbit coupling a gap in r²SCAN is usually too narrow, so it needn't be nearer the real one than the gap without.", "r²SCAN can choose the wrong magnetic order, or give one to a crystal that really has none."], "caution": "The crystal's structure or ground state is in some doubt; see the notes after the results.", "structure": {"cell": {"a": 5.902, "b": 8.029, "c": 10.823, "alpha": 104.33, "beta": 101.17, "gamma": 106.42}, "sites": [["Na", "2i", 0.0241, 0.2193, 0.0931], ["Na", "2i", 0.1146, 0.3518, 0.4249], ["Na", "2i", 0.2895, 0.0329, 0.584], ["Na", "2i", 0.4465, 0.1591, 0.9243], ["Pu", "2i", 0.1351, 0.9144, 0.2485], ["O", "2i", 0.017, 0.1979, 0.5964], ["O", "2i", 0.0788, 0.9477, 0.7471], ["O", "2i", 0.1081, 0.2722, 0.8958], ["O", "2i", 0.2504, 0.5801, 0.637], ["O", "2i", 0.2566, 0.6327, 0.8836], ["O", "2i", 0.2912, 0.0362, 0.0932], ["O", "2i", 0.3161, 0.4506, 0.2789], ["O", "2i", 0.3515, 0.7812, 0.2411], ["O", "2i", 0.3771, 0.1038, 0.3916], ["H", "2i", 0.0873, 0.3304, 0.6312], ["H", "2i", 0.206, 0.5101, 0.8914], ["H", "2i", 0.2534, 0.6135, 0.7864], ["H", "2i", 0.3511, 0.687, 0.6217], ["H", "2i", 0.327, 0.5688, 0.2665], ["H", "2i", 0.4272, 0.147, 0.1471], ["H", "2i", 0.4895, 0.4545, 0.3096]], "relaxed_in": "r²SCAN", "starting_structure": "a measured one from the Crystallography Open Database"}, "values": {"energy_to_exchange_two_nearby_atoms_eV": null}, "ground_state": {"method": "r²SCAN", "program": "dft", "energy_above_hull_meV_per_atom": 0, "magnetic_order": "ferromagnetic", "kind_of_order_is_decided_in_this_method": false}, "notes_on_the_results": {"notes": ["Its energy isn't settled. With both atoms back on their own sites, the supercell doesn't return to the crystal's state, but stays 1.87 eV above it. In a supercell of 126 atoms that repeats every 11.2 Å, the calculation gave 3.54 eV for the exchange of Na2–Pu (3.61 Å). Relaxed again without the swap, the supercell stays 1.87 eV above the undistorted crystal, so the swap is set against the undistorted one, with only 0.05 eV taken off for that. A lone swap's energy in this crystal may be very different, so nothing here counts as a value. A learned potential (PET-OMat) gave DFT its first guess.", "The remaining notes are on the crystal's structure and ground state.", "The ground state's moments on plutonium are the spins alone, without the orbital moments that spin–orbit coupling brings. The real moments on plutonium, and their order, may be quite different, or they may vanish.", "The magnetic order is undecided, since the lowest states are too close to rank with confidence."]}, "run_times": {"this_property": ["The learned potential PET-OMat, relaxations of a supercell with an antisite pair (126 atoms, 6 defect positions): 6.5 min on 16 vCPUs (AMD EPYC).", "r²SCAN relaxation in a fixed cell, 4 runs (126 atoms, 8 k-points, spin-polarised): from 24 min (5 steps) to 2.0 h (19 steps) on 16 vCPUs, summing to 3.6 h.", "r²SCAN single point, with its SCF unconverged (126 atoms, 8 k-points, spin-polarised): 17 min on 16 vCPUs (AMD EPYC).", "r²SCAN single point, 3 runs (126 atoms, 8 k-points, spin-polarised): 14 to 19 min each on 32 vCPUs, summing to 49 min.", "r²SCAN single point, 4 runs (spin-polarised): from 41 s (42 atoms, 24 k-points) to 24 min (126 atoms, 18 k-points) on 16 vCPUs (AMD EPYC), summing to 41 min.", "Together these used 101 vCPU-hours.", "Its runs, timed or not, include those on the perfect crystal."]}}